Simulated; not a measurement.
{"formula": "Cs8P2S", "space_group": "Immm", "property": "relaxed structure and formation energy", "method": {"name": "r²SCAN+rVV10", "program": "dft"}, "notes": ["A learned potential took the relaxation's first steps, and DFT finished it. No distortion of lower symmetry was looked for, except any that an order of spins or orbitals brings, so the crystal may be unstable against one.", "The hull is built from a list of measured and predicted phases of these elements, in the same method. Most of those were relaxed by a learned potential and then loosely by DFT, which in a few left the potential's cell as it was.", "A label such as Cs1 counts that element's sites, in the structure's order.", "The formation energy is relative to bcc Cs, black P (measured enthalpies usually start from red P or else from white P, which lies higher) and orthorhombic S₈.", "Our list of phases has no other structure of this formula, so none was compared."], "caution": "Some of these results are doubtful; see the notes after them.", "structure": {"cell": {"a": 5.931, "b": 8.392, "c": 17.95}, "sites": [["Cs", "4g", 0, 0.2655, 0], ["Cs", "4i", 0, 0, 0.1845], ["Cs", "8l", 0, 0.2353, 0.3539], ["P", "4j", 0.5, 0, 0.3187], ["S", "2b", 0, 0.5, 0.5]], "relaxed_in": "r²SCAN+rVV10", "before_relaxation": {"source": "a guess, made by putting other elements into a known structure and scaling its cell", "space_group": "Immm", "cell": {"a": 6.051, "b": 8.315, "c": 18.329}, "sites": [["Cs", "4g", 0, 0.272, 0], ["Cs", "4i", 0, 0, 0.1909], ["Cs", "8l", 0, 0.2388, 0.3498], ["P", "4j", 0.5, 0, 0.3243], ["S", "2b", 0, 0.5, 0.5]]}}, "values": {"formation_energy_eV_per_atom": -0.592, "energy_above_hull_meV_per_atom": 11, "cohesive_energy_eV_per_atom": 2.08, "band_gap_eV": 0.7, "gap_is_direct": false, "least_direct_gap_eV": 0.93, "density_g_per_cm3": 4.3, "volume_Å3_per_atom": 40.61, "magnetic_order": "none", "dimensions_of_bonding": 3, "is_polar": false, "nearest_neighbours_Å": {"Cs–S": 3.44, "Cs–P": 3.62, "Cs–Cs": 3.63}, "neighbours": {"Cs1": "2 S at 3.71 Å, 2 P at 3.80 Å and 7 Cs (1 at 3.94, 4 at 3.96 and 2 at 3.99 Å) [CsS₂P₂ tetrahedron, angles 106 to 118°]", "Cs2": "8 Cs (2 at 3.63, 4 at 3.77 and 2 at 3.99 Å) and 4 P (2 at 3.82 and 2 at 4.20 Å)", "Cs3": "1 S at 3.44 Å, 3 P (2 at 3.62 and 1 at 3.81 Å) and 3 Cs (1 at 3.63 and 2 at 3.77 Å) [CsSP₃ tetrahedron, angles 100 to 119°]", "P": "12 Cs at 3.62 to 4.20 Å [PCs₁₂ anticuboctahedron]", "S": "8 Cs (4 at 3.44 and 4 at 3.71 Å) [SCs₈ cube]"}, "lowest_mixture_of_other_formulas": [{"formula": "Cs3P", "space_group": "P6_3cm", "share_of_atoms": 0.727, "formation_energy_eV_per_atom": -0.35, "structure_is_by_analogy": true}, {"formula": "Cs2S", "space_group": "Pnma", "share_of_atoms": 0.273, "formation_energy_eV_per_atom": -1.279, "structure_is_from": "the Materials Project"}], "energy_above_that_mixture_meV_per_atom": 11}, "notes_on_the_results": {"notes": ["No moments survive from a start with parallel spins.", "The band gap is indirect, from a point near k = (0.43, 0, 1) to Γ. The least direct gap lies at Γ. Here k is in the reciprocal axes of the conventional cell.", "At its size, the gap in r²SCAN+rVV10 is typically 20 to 40% too narrow, by our tests, and can be under half the real one."], "on_the_method": {"known_error": "On compounds with a large volume per atom in our tests, it missed measured formation enthalpies by 0.06 eV per atom and volumes by 1.7% on average. Its competing phases and elements may have used any of our builds. Put on one zero, their energies agreed within 0.13 meV per atom in nine of ten, but about one magnetic run in fifty ended in another state."}}, "run_times": {"relaxation_and_ground_state": ["The learned potential PET-MAD, first guess at the structure, which DFT may not use (11 atoms): 14 s on 4 vCPUs (Intel Xeon).", "r²SCAN+rVV10 single point (11 atoms, 24 k-points, spin-polarised): 19 s on 4 vCPUs (Intel Xeon).", "r²SCAN+rVV10 relaxation, 2 runs (11 atoms): 11 s (120 k-points, 2 steps) and 13 s (48 k-points, 7 steps) on 16 vCPUs (Intel Xeon).", "r²SCAN+rVV10 single point with band energies (11 atoms, 48 k-points, bands at 79 k-points): 20 s on 16 vCPUs (Intel Xeon).", "r²SCAN+rVV10 single point with band energies, 2 runs (11 atoms, 48 k-points): 13 s (bands at 14 k-points) and 24 s (bands at 10 k-points) on 4 vCPUs (Intel Xeon).", "Together these used 16 vCPU-minutes."]}}